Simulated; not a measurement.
{"formula": "SrCN2", "space_group": "R-3m", "property": "point defect", "of": {"defect": "Y on Sr's site"}, "method": {"name": "r²SCAN supercell at one k-point, searched from several starting structures in PBEsol, corrected for its size, and set against HSE06's band edges", "program": "VASP 6.6.1, with our DFT code for the band edges and the permittivity, and pydefect 0.10.1 for the correction", "known_error": "Twenty donors' levels were 0.15 eV from measured ones on average, but the seven deeper than 0.1 eV were 0.4 off and the worst 1.4; formation energies were 0.5 eV off for Schottky and Frenkel pairs, nearly all in halides, and a like calculation of neutral oxygen vacancies was 0.8 eV off."}, "notes": ["Charges from +1 to −1 were calculated, in a supercell of 48 atoms whose images lie 9.7 Å apart. There, at one mean-value k-point, away from Γ, VASP relaxed nine defect structures with PBEsol, and then, with r²SCAN, the best at each charge that the defect held. A relaxation stops, often at its first step in the second functional, once it is predicted to gain under 4 meV more in the first or 8 meV in the second, and that gain is counted. One that runs out of steps may have up to 50 meV left. The size correction (after Kumagai and Oba) uses a static permittivity of 6.2 to 9.5 by axis.", "This Y has its usual valence at a charge of +1, so at −1 the last electrons may be trapped on the host's atoms beside it. Only the nearest neighbours are listed, so longer bonds may be left out. Where Y has a partly filled d shell, its levels are less sure, since r²SCAN misplaces such a shell. HSE06 often makes so wide a gap too narrow, by a few tenths of an eV or, in the widest, by over 2 eV, so levels may lie further from one edge or both than is given, and one just inside the true gap may be missed. The edges' error also passes into the formation energies of charged states, and of those with a shallow or localised carrier.", "The remaining notes are on the crystal's structure and ground state.", "The gap in r²SCAN is typically 20 to 30% too narrow, by our tests."], "caution": "Some of these results are doubtful; see the notes after them.", "values": {"host_band_gap_eV": 4.38, "stable_charges": [1, -1], "transition_levels": [{"charges": "+1/-1", "above_valence_band_eV": 4.13, "below_conduction_band_eV": 0.25}], "formation_energy_with_fermi_level_at_valence_band_top_eV": {"+1": -2.16, "-1": 6.1}, "formation_energy_with_fermi_level_in_mid_gap_eV": 0.03, "growth_for_these_energies": {"favours_the_defect": "most", "chemical_potentials_from_elements_at_0_K_eV": {"Y": -2.89, "Sr": -1.87}, "in_equilibrium_with": ["elemental C", "N₂ gas at 1000 K and 1 bar", "solid YN from the Materials Project"]}}, "structure": {"cell": {"a": 3.973, "c": 15.095}, "sites": [["Sr", "3a", 0, 0, 0], ["C", "3b", 0, 0, 0.5], ["N", "6c", 0, 0, 0.4185]], "relaxed_in": "r²SCAN", "starting_structure": "a measured one from the Crystallography Open Database"}, "ground_state": {"method": "r²SCAN", "program": "our DFT code", "energy_above_hull_meV_per_atom": 0, "magnetic_order": "none"}, "notes_on_the_results": {"notes": ["Aligned by the mean electrostatic potential, HSE06's valence-band top lies 0.50 eV below r²SCAN's, and its conduction-band bottom 0.33 eV above r²SCAN's, whose gap is 3.55 eV with the supercell's settings. Unless it is said below, a deep level stays put while those edges move, so its depth changes by that edge's shift.", "The level (+1/−1) takes more than one electron at once (negative U), and there the charge 0 lies 0.10 eV higher by a hydrogen-like estimate.", "At a charge of +1, it has 6 N at 2.39 Å, where Sr had 6 N at 2.63 Å. At a charge of −1, it has 6 N at 2.26 to 2.77 Å and 1 C at 2.53 Å, where Sr had 6 N at 2.63 Å, and lies 0.4 Å off the site.", "N₂ is taken as no richer than at 1000 K and 1 bar, and all else is at 0 K. With the Fermi level less than 2.16 eV above the valence-band top its energy is below zero, so it would form until it had pushed the Fermi level back.", "Another form of this crystal is 1 meV per atom lower, so this one may be unstable to a distortion that this supercell can't hold."]}, "run_times": {"this_property": ["Our DFT code, r²SCAN single point (4 atoms, 196 k-points): 4 s on 4 vCPUs (AMD EPYC).", "Our DFT code, HSE06 single point with band energies (4 atoms, 108 k-points, bands at 2 k-points): 7 s on 16 vCPUs (AMD EPYC).", "Our DFT code, r²SCAN single point with band energies (4 atoms, 320 k-points, bands at 4 k-points): 6 s on 4 vCPUs (AMD EPYC).", "Our DFT code, r²SCAN DFPT Γ-point phonons, permittivity and Born charges with their ground state (4 atoms, 196 k-points, further k-points of its own for the field's response): 16 s on 4 vCPUs (AMD EPYC).", "pydefect, finite-size charge corrections, 10 runs: 2 to 5 s each on 4 vCPUs (AMD EPYC), summing to 35 s.", "Its runs, timed or not, include those on the perfect crystal, and any on an element, but not those behind its hull of competing phases."]}}